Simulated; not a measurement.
{"formula": "Rb7SmFe6O2(PO4)8", "space_group": "P-1", "property": "effective masses", "method": {"name": "r²SCAN+U without spin–orbit coupling or phonons, as the bare bands' conductivity masses, averaged over each edge's carriers at 300 K", "program": "Our DFT code and BoltzTraP2 26.3.1"}, "notes": ["A carrier's mass is the harmonic mean over directions.", "The distance to the next band is the least at one k-point, among the states within 0.1 eV of the edge.", "Real 4f levels, which are left out, can lie within the gap, and then take the place of a band edge.", "The moments are held in their order, which a real crystal may have lost at 300 K. Another order, even of nearly the same energy, can halve or double a heavy mass.", "Values are capped at 50 mₑ. A heavier mass is only rough, and the interpolation's noise can make it far too light.", "These masses can depend strongly on the U, and with the same U two codes differed by a quarter in one of our tests. Real carriers in such a crystal may hop as small polarons, which are left out.", "The remaining notes are on the crystal's structure and ground state.", "Sm is calculated as trivalent, with its 4f electrons held in the core, so their moment and levels are left out. Its PAW file is pslibrary's, regenerated with an added f projector that was set by agreement with VASP.", "Sm's empty 4f level may really lie below the conduction band, and narrow the gap.", "In our tests on oxides, the gap in r²SCAN with a U missed measured ones by 0.5 eV on average, and was about as often too wide as too narrow.", "r²SCAN+U can choose the wrong magnetic order, or give one to a crystal that really has none."], "caution": "Some of these results are doubtful; see the notes after them.", "structure": {"cell": {"a": 9.33, "b": 9.92, "c": 10.042, "alpha": 92.06, "beta": 93.95, "gamma": 116.07}, "sites": [["Rb", "1a", 0, 0, 0], ["Rb", "2i", 0.1253, 0.9751, 0.3745], ["Rb", "2i", 0.1819, 0.4398, 0.9082], ["Rb", "2i", 0.4263, 0.7915, 0.6588], ["Sm", "1g", 0, 0.5, 0.5], ["Fe", "2i", 0.335, 0.0931, 0.7554], ["Fe", "2i", 0.3419, 0.4223, 0.2772], ["Fe", "2i", 0.3455, 0.894, 0.0338], ["P", "2i", 0.0586, 0.7568, 0.7843], ["P", "2i", 0.2899, 0.3305, 0.5701], ["P", "2i", 0.3053, 0.7346, 0.3072], ["P", "2i", 0.4111, 0.2327, 0.0386], ["O", "2i", 0.0793, 0.6282, 0.7128], ["O", "2i", 0.1169, 0.2713, 0.2161], ["O", "2i", 0.1266, 0.7825, 0.9326], ["O", "2i", 0.1462, 0.9028, 0.7106], ["O", "2i", 0.1647, 0.3913, 0.5556], ["O", "2i", 0.2079, 0.714, 0.428], ["O", "2i", 0.216, 0.1749, 0.6282], ["O", "2i", 0.2432, 0.8063, 0.1991], ["O", "2i", 0.2845, 0.5809, 0.2491], ["O", "2i", 0.318, 0.2195, 0.9004], ["O", "2i", 0.3217, 0.0865, 0.1082], ["O", "2i", 0.3367, 0.3048, 0.429], ["O", "2i", 0.4128, 0.7331, 0.9726], ["O", "2i", 0.4131, 0.368, 0.1195], ["O", "2i", 0.4342, 0.441, 0.6615], ["O", "2i", 0.4317, 0.0069, 0.8766], ["O", "2i", 0.484, 0.8388, 0.3551]], "relaxed_in": "r²SCAN+U (U = 2.5 eV on Fe)", "starting_structure": "a calculated one from the Materials Project"}, "values": {"electron_mass_mₑ": "over 50", "electron_masses_by_direction_mₑ": {"at 5° from [110]": "over 50", "at 9° from [1−10]": "over 50", "normal to the ab plane": "over 50"}, "electron_density_of_states_mass_mₑ": 14, "effective_density_of_conduction_states_at_300_K_per_cm3": 1.3e+21, "distance_to_the_next_conduction_band_of_its_spin_eV": 0.01, "hole_mass_mₑ": "over 50", "hole_masses_by_direction_mₑ": {"along a": "over 50", "at 4° from the normal to the ac plane": "over 50", "normal to the ab plane": "over 50"}, "hole_density_of_states_mass_mₑ": 11, "effective_density_of_valence_states_at_300_K_per_cm3": 9.5e+20, "distance_to_the_next_valence_band_of_its_spin_eV": 0.1}, "ground_state": {"method": "r²SCAN+U", "program": "our DFT code", "energy_above_hull_meV_per_atom": 0, "magnetic_order_without_4f_moments": "antiferromagnetic"}, "notes_on_the_results": {"notes": ["Electrons: 120 mₑ at 5° from [110], 610 at 9° from [1−10] and over 100000 normal to the ab plane, with a harmonic mean of 300. Their density-of-states mass, with all bands and valleys, is 13.9 mₑ. At the edge's own wavevector, the next band of its spin lies 0.03 eV higher. Among the states within 0.1 eV of the edge, that vertical distance falls to about 0.01 eV.", "Holes: 210 mₑ along a, 2100 at 4° from the normal to the ac plane and 13000 normal to the ab plane, with a harmonic mean of 570. Their density-of-states mass, with all bands and valleys, is 11.3 mₑ. At the edge's own wavevector, the next band of its spin lies 0.14 eV lower. Among the states within 0.1 eV of the edge, that vertical distance falls to about 0.10 eV.", "The magnetic cell is twice as large as the crystal's primitive cell. That folds the bands, so the next band can be the same one, brought from another wavevector.", "A check of the slopes at some points suggests that the interpolation makes the holes about 13% too heavy."], "on_the_method": {"known_error": "We have no test on magnets or on bands as narrow as its electrons' and holes', whose masses depend strongly on the functional and the U, and whose real carriers often hop as small polarons."}}, "run_times": {"this_property": ["Our DFT code, r²SCAN+U single point with band energies, 8 runs (112 atoms, 32 k-points, spin-polarised): from 5.1 min (bands at 18 k-points) to 15 min (bands at 108 k-points) on 16 vCPUs (AMD EPYC), summing to 83 min.", "BoltzTraP2, band interpolation and Boltzmann transport (112 atoms, 52 bands, 18 irreducible k-points): 6 s on 4 vCPUs (AMD EPYC).", "Together these used 22 vCPU-hours."]}}